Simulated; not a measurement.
{"formula": "CaMgAuZn", "space_group": "F-43m", "property": "orbital make-up of the electronic states", "method": {"name": "r²SCAN, with Löwdin's projections of the states", "program": "our DFT code", "known_error": "In our tests on 61 crystals, our DFT code and VASP agreed within 0.05 eV on a centre and 1 point on a share nine times in ten, but another choice of orbitals often changes a share by 10 to 60% of itself, and typically moves a centre by 0.1 eV, or by 0.3 for an early metal's d and 0.7 for a metal's p."}, "notes": ["Our DFT code projects the states on free atoms' orbitals, made orthogonal by Löwdin's method, and our own script averages over energy, so counts and shares are approximate.", "A shell's centre is the mean energy of the middle 80% of its filled states, over all its element's atoms, and its marks are the means around their 10% and 90% points. Its count includes its share of the bonds, so a formally empty shell has one too.", "In our tests against measurement (in arXiv:1505.05245 and arXiv:2007.11150), r²SCAN put the d states of Zn and Cd 1.6 to 3.2 eV too high.", "Energies are from the Fermi level, and states are counted down to −12 eV, or −17 for Zn 3d. A shell may have gaps between its marks, so its centre is a mean and needn't be a level. Weight in a distant band can pull a mark far out, and the centre too.", "Densities of states are of both spins, and are converged to about 5%, except beside narrow peaks and in dips. Those at the Fermi level are averaged over about 0.1 eV, so beside a steep edge they take in its tail.", "The empty d shell of Ca is projected on for the shares, and not for the counts.", "The d shell of Ca is wide enough to take in part of the neighbours' states, so its weight at the Fermi level can be too high.", "These states are calculated without spin–orbit coupling, which would split Au 5d."], "caution": "Some of these results are doubtful; see the notes after them.", "values": {"filled_shells": {"Au 5d": {"electrons_per_atom": 9.8, "centre_eV": -4.7, "lower_mark_eV": -5.2, "upper_mark_eV": -4.2}, "Zn 3d": {"electrons_per_atom": 10.0, "centre_eV": -7.47, "lower_mark_eV": -7.5, "upper_mark_eV": -7.4}}, "states_at_the_fermi_level_per_eV_per_atom": 0.48, "mean_states_per_eV_per_atom_in_ranges_from_the_fermi_level": {"−1.5 to 0 eV": 0.38, "−0.3 to 0 eV": 0.47, "0 to 0.3 eV": 0.48, "0 to 1.5 eV": 0.36}, "shares_at_the_fermi_level_percent": {"Ca 3d": 38, "Au 5d": 3, "the rest": 59}, "states_at_the_fermi_level_per_eV_per_atom_of_its_element": {"Ca 3d": 0.74, "Au 5d": 0.053, "Zn 3d": 0.004}}, "structure": {"cell": {"a": 6.905}, "sites": [["Ca", "4a", 0, 0, 0], ["Mg", "4b", 0.5, 0.5, 0.5], ["Au", "4c", 0.25, 0.25, 0.25], ["Zn", "4d", 0.75, 0.75, 0.75]], "relaxed_in": "r²SCAN", "starting_structure": "a calculated one from the Alexandria database"}, "ground_state": {"method": "r²SCAN", "program": "our DFT code", "energy_above_hull_meV_per_atom": 125, "magnetic_order": "none"}, "notes_on_the_results": {"notes": ["Within 1.5 eV of the Fermi level the density of states, per eV and atom and averaged over about 0.1 eV, is highest (0.48) at the Fermi level. It stays above half of that from −1.53 to +1.13 eV, which reaches beyond those 1.5 eV. Within 1.5 eV of the Fermi level it is lowest (0.24) at +1.25 eV.", "The rest of the states lies in shells that aren't named, such as most elements' outer s, or in no orbital, as between the atoms. At the Fermi level it is so large that the named shells are a poor description. Most metals' empty p shells aren't projected on, so their neighbours' counts and shares take in part of that weight."]}, "run_times": {"this_property": ["Our DFT code, r²SCAN single point with density of states, 2 runs (4 atoms, 9×9×9 k-mesh, 17×17×17 k-mesh for the density of states): 14 to 15 s each on 4 vCPUs (AMD EPYC).", "Of these, the runs added for the analysis of the shells (methods run: r²SCAN) used 60 vCPU-seconds.", "Of these, the runs added for the analysis of the Fermi level (methods run: r²SCAN) used 56 vCPU-seconds.", "A calculation may also rest on runs that weren't added for it."]}}